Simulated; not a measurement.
{"formula": "TmCu4Al8", "space_group": "I4/mmm", "property": "orbital make-up of the electronic states", "method": {"name": "r²SCAN, with Löwdin's projections of the states", "program": "our DFT code", "known_error": "In our tests on 61 crystals, our DFT code and VASP agreed within 0.05 eV on a centre and 1 point on a share nine times in ten, but another choice of orbitals often changes a share by 10 to 60% of itself, and typically moves a centre by 0.1 eV, or by 0.3 for an early metal's d and 0.7 for a metal's p."}, "notes": ["Our DFT code projects the states on free atoms' orbitals, made orthogonal by Löwdin's method, and our own script averages over energy, so counts and shares are approximate.", "A shell's centre is the mean energy of the middle 80% of its filled states, over all its element's atoms, and its marks are the means around their 10% and 90% points. Its count includes its share of the bonds, so a formally empty shell has one too.", "Energies are from the Fermi level, and states are counted down to −12 eV, or −17 for Tm 5d and Al 3p. A shell may have gaps between its marks, so its centre is a mean and needn't be a level. Weight in a distant band can pull a mark far out, and the centre too.", "Densities of states are of both spins, and are converged to about 5%, except beside narrow peaks and in dips. Those at the Fermi level are averaged over about 0.1 eV, so beside a steep edge they take in its tail.", "The rest of the states lies in shells that aren't named, such as most elements' outer s, or in no orbital, as between the atoms. Most metals' empty p shells aren't projected on, so their neighbours' counts and shares take in part of that weight.", "The d shell of Tm is wide enough to take in part of the neighbours' states, so its weight in the filled states and at the Fermi level can be too high.", "The remaining notes are on the crystal's structure and ground state.", "Tm is calculated as trivalent, with its 4f electrons held in the core, so their moment and levels are left out. Its PAW file is pslibrary's, regenerated with an added f projector that was set by agreement with VASP."], "structure": {"cell": {"a": 8.72, "c": 5.073}, "sites": [["Tm", "2a", 0, 0, 0], ["Cu", "8f", 0.25, 0.25, 0.25], ["Al", "8i", 0.3478, 0, 0], ["Al", "8j", 0.2817, 0.5, 0]], "relaxed_in": "r²SCAN", "starting_structure": "a calculated one from the Materials Project"}, "values": {"filled_shells": {"Tm 5d": {"electrons_per_atom": 2.6, "centre_eV": -2.9, "lower_mark_eV": -7.0, "upper_mark_eV": -0.6}, "Cu 3d": {"electrons_per_atom": 9.7, "centre_eV": -4.45, "lower_mark_eV": -5.6, "upper_mark_eV": -3.3}, "Al 3p": {"electrons_per_atom": 2.4, "centre_eV": -4.5, "lower_mark_eV": -8.8, "upper_mark_eV": -1.2}}, "states_at_the_fermi_level_per_eV_per_atom": 0.25, "mean_states_per_eV_per_atom_in_ranges_from_the_fermi_level": {"−1.5 to 0 eV": 0.24, "−0.3 to 0 eV": 0.22, "0 to 0.3 eV": 0.23, "0 to 1.5 eV": 0.41}, "shares_at_the_fermi_level_percent": {"Al 3p": 44, "Tm 5d": 17, "Cu 3d": 8, "the rest": 31}, "states_at_the_fermi_level_per_eV_per_atom_of_its_element": {"Tm 5d": 0.55, "Cu 3d": 0.07, "Al 3p": 0.18}}, "ground_state": {"method": "r²SCAN", "program": "our DFT code", "energy_above_hull_meV_per_atom": 0, "magnetic_order_without_4f_moments": "none"}, "notes_on_the_results": {"notes": ["Within 1.5 eV of the Fermi level the density of states, per eV and atom and averaged over about 0.1 eV, is highest (0.53) at +1.05 eV. Within 1.5 eV of the Fermi level it is lowest (0.20) at −0.25 eV."]}, "run_times": {"this_property": ["Our DFT code, r²SCAN single point with density of states (13 atoms, 8×8×8 k-mesh, 15×15×15 k-mesh for the density of states): 24 s on 16 vCPUs (AMD EPYC)."]}}